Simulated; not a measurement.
{"formula": "MnNb2O6", "space_group": "Pbcn", "property": "relaxed structure and ground state", "method": {"name": "HSEsol", "program": "dft", "in_general": "The crystal is relaxed with density functional theory in a plane-wave PAW code, using HSEsol, a hybrid of PBEsol with a quarter of exact exchange at short range, with spin. DFT starts from a learned potential's guess (PET-MAD or PET-OMat) where that lies near the starting structure, and from the starting structure too where the guess goes far. A few collinear magnetic orders are tried wherever a moment survives, and the relaxation keeps the starting symmetry unless such an order lowers it. All this is at 0 K, for perfectly ordered crystals, without zero-point energy, spin–orbit coupling, a Hubbard U or long-range dispersion forces. Here r²SCAN relaxes each crystal first and searches its magnetic orders. HSEsol then relaxes it again on a coarser k-mesh, and its energy is corrected to the usual mesh by the change that r²SCAN shows between the two. In HSE06, where we tested it, that leaves an error of about 2 meV per atom in an insulator, and up to 20 in a metal. Where both functionals give a crystal no moments and a gap of over 0.15 eV, and r²SCAN shows that the coarser mesh displaces its structure, that is corrected in the same way.", "caveats": ["HSEsol keeps HSE06's screening length, which HSE06's authors chose partly by its agreement with 13 solids' measured band gaps, and this crystal may have been among them."]}, "structure": {"cell": {"a": 14.335, "b": 5.718, "c": 5.029}, "sites": [["Mn", "4c", 0, 0.1758, 0.25], ["Nb", "8d", 0.1622, 0.3192, 0.7581], ["O", "8d", 0.0819, 0.1176, 0.9038], ["O", "8d", 0.099, 0.4, 0.4382], ["O", "8d", 0.2441, 0.3734, 0.0864]], "relaxed_in": "HSEsol", "starting_structure": "a measured one from the Crystallography Open Database", "before_relaxation": {"space_group": "Pbcn", "cell": {"a": 14.424, "b": 5.761, "c": 5.084}, "sites": [["Mn", "4c", 0, 0.1903, 0.25], ["Nb", "8d", 0.1616, 0.3206, 0.7478], ["O", "8d", 0.0846, 0.1178, 0.9014], ["O", "8d", 0.0973, 0.3976, 0.4363], ["O", "8d", 0.2445, 0.3752, 0.0819]]}}, "values": {"volume_Å3_per_atom": 11.45, "density_g_per_cm3": 5.43, "formation_energy_eV_per_atom": -2.706, "band_gap_eV": 3.6, "least_direct_gap_eV": 3.63, "magnetic_order": "antiferromagnetic", "net_spin_moment_μB_per_formula_unit": 0.0, "largest_atomic_spin_moment_μB": 4.19}, "measured": ["Measured at an unlisted temperature: a = 14.424 Å, b = 5.761 Å and c = 5.084 Å (Weitzel, Zeitschrift für Kristallographie 144, 238, 1976; COD 8103682). The relaxed volume is 2.4% smaller. In the measured cell, the relaxed fractional coordinates put every atom within 0.09 Å of its measured place."], "notes_on_the_results": {"notes": ["Relaxed MnNb₂O₆: space group Pbcn, 36 atoms in the primitive cell, 11.45 Å³ per atom, 5.43 g/cm³", "Neighbours: Mn has 6 O (4 at 2.13 and 2 at 2.19 Å) [MnO₆ octahedron, angles 80 to 106°]. Nb has 6 O at 1.79 to 2.28 Å [NbO₆ octahedron, uneven bonds, angles 75 to 105°]. O1 has 1 Nb at 1.79 Å and 2 Mn at 2.13 and 2.19 Å. O2 has 2 Nb at 1.90 and 2.05 Å and 1 Mn at 2.13 Å. O3 has 3 Nb (1 at 1.94, 1 at 2.05 and 1 at 2.28 Å). The shortest Mn–Mn distance is 3.22 Å, Nb–Nb 3.26 Å and Mn–Nb 3.49 Å.", "Formation energy: −2.706 eV per atom, from antiferromagnetic δ-Mn (space group Im-3m, not its usual form), bcc Nb (space group Im-3m) and O₂ molecules.", "Magnetism: antiferromagnetic, with no net moment. Spins are opposed in all of the Mn–Mn pairs at 3.22 Å and in all at 4.48 Å. The spins form alternating (101) layers, 2.4 Å apart. The moments within atomic spheres, whose radii are about 0.4 of each atom's shortest bond and so grow with it, are Mn ±4.19 μB. r²SCAN searched the magnetic orders from 11 collinear starts, and its best with opposed spins was then relaxed in HSEsol, as were parallel spins. In HSEsol it lies 4.2 meV per Mn below them. In r²SCAN itself, the best order with opposed spins lies 3.1 meV per Mn below parallel spins.", "r²SCAN had relaxed the crystal to 11.69 Å³ per atom.", "Band gap (HSEsol): 3.60 eV, indirect, from the zone-boundary point k = (0.5, 0, 0.5) to a point near k = (0.33, 0, 0). The least direct gap is 3.63 eV, at a point near k = (0, 0, 0.35). On this structure r²SCAN's gap is 2.25 eV, and its least direct gap is 2.28 eV. Here k is in the reciprocal axes of the conventional cell."]}, "run_times": {"this_calculation": ["The learned potential PET-OMat, first guess at the structure, which DFT may not use (36 atoms): 9 s on 4 vCPUs (AMD EPYC).", "r²SCAN single point, 8 runs (36 atoms, spin-polarised): from 18 s (16 k-points, light settings) to 45 s (18 k-points, light settings) on 4 vCPUs, summing to 4.3 min.", "r²SCAN single point, 13 runs (spin-polarised): from 6 s (36 atoms, 18 k-points, light settings) to 3.3 min (36 atoms, 100 k-points) on 16 vCPUs, summing to 9.7 min.", "r²SCAN relaxation (36 atoms, 24 k-points, spin-polarised, 7 steps): 69 s on 16 vCPUs (Intel Xeon).", "HSEsol single point, 4 runs (36 atoms, 18 k-points, spin-polarised): 4.2 to 9.3 min each on 16 vCPUs, summing to 29 min.", "PBEsol+U single point, 2 runs (36 atoms, 9 k-points, spin-polarised): 31 to 44 s each on 4 vCPUs (Intel Xeon).", "HSEsol relaxation, 2 runs (36 atoms, 18 k-points, spin-polarised, 7 steps): 31 to 46 min each on 16 vCPUs (Intel Xeon).", "r²SCAN single point with band energies, 3 runs (36 atoms, 100 k-points, spin-polarised): from 53 s (bands at 48 k-points) to 85 s (bands at 7 k-points) on 16 vCPUs, summing to 3.6 min.", "HSEsol single point with band energies (36 atoms, 18 k-points, bands at 7 k-points, spin-polarised): 7.9 min on 16 vCPUs (AMD EPYC).", "Together these used 35 vCPU-hours."]}}